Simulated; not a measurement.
{"formula": "Ba4PtN", "space_group": "C2/m", "property": "relaxed structure and formation energy", "method": {"name": "r²SCAN+rVV10", "program": "dft", "known_error": "On layered crystals in our tests, it missed measured formation enthalpies by 0.08 eV per atom and volumes by 1.9% on average. Its competing phases and elements may have used any of our builds. Put on one zero, their energies agreed within 0.13 meV per atom in nine of ten, but about one magnetic run in fifty ended in another state."}, "notes": ["A learned potential took the relaxation's first steps, and DFT finished it. No distortion of lower symmetry was looked for, except any that an order of spins or orbitals brings, so the crystal may be unstable against one.", "In our tests the cohesive energies of 22 transition metals missed by 0.4 eV per atom on average, and a compound carries its elements' errors in proportion.", "The states at the Fermi level are averaged over about 0.1 eV.", "A label such as Ba1 counts that element's sites, in the structure's order.", "The formation energy is relative to bcc Ba, fcc Pt and N₂ molecules."], "structure": {"cell": {"a": 15.01, "b": 4.255, "c": 7.501, "beta": 99.29}, "sites": [["Ba", "4i", 0.1004, 0, 0.3804], ["Ba", "4i", 0.3907, 0, 0.1755], ["Pt", "2a", 0, 0, 0], ["N", "2d", 0, 0.5, 0.5]], "relaxed_in": "r²SCAN+rVV10", "before_relaxation": {"source": "a calculated one from the Alexandria database", "space_group": "C2/m", "cell": {"a": 15.271, "b": 4.331, "c": 7.673, "beta": 99.32}, "sites": [["Ba", "4i", 0.1005, 0, 0.3804], ["Ba", "4i", 0.392, 0, 0.1742], ["Pt", "2a", 0, 0, 0], ["N", "2d", 0, 0.5, 0.5]]}}, "values": {"formation_energy_eV_per_atom": -0.599, "cohesive_energy_eV_per_atom": 3.9, "band_gap_eV": 0.0, "states_at_fermi_level_per_eV_per_atom": 0.48, "unenhanced_sommerfeld_coefficient_mJ_per_K2_per_mol_of_atoms": 1.12, "density_g_per_cm3": 5.33, "volume_Å3_per_atom": 39.4, "magnetic_order": "antiferromagnetic", "kind_of_order_is_decided_in_this_method": true, "net_moment_μB_per_formula_unit": 0.0, "dimensions_of_bonding": 2, "is_polar": false, "nearest_neighbours_Å": {"Ba–N": 2.71, "Ba–Pt": 3.0}, "neighbours": {"Ba1": "2 N at 2.84 Å and 1 Pt at 3.00 Å", "Ba2": "1 N at 2.71 Å and 2 Pt at 3.11 Å", "Pt": "6 Ba (2 at 3.00 and 4 at 3.11 Å) [octahedron, angles 79 to 101°]", "N": "6 Ba (2 at 2.71 and 4 at 2.84 Å) [NBa₆ octahedron, angles 83 to 97°]"}, "shortest_distances_of_other_pairs_Å": {"Ba–Ba": 3.75}, "energy_above_hull_meV_per_atom": null}, "notes_on_the_results": {"notes": ["The energy above the hull has no value, since the competing phases weren't searched for spins that no one atom holds, which could lower them too. Nor were the elements, so the formation energy may be too low. The crystal's state without spin lies at least 57 meV per atom above the hull, by our list of measured and predicted phases in the same method, and perhaps much more.", "The strongest bonds, judged by their lengths, form layers, and the shortest contact between those is Ba–Ba at 4.85 Å.", "The spin density's absolute value adds up to 0.95 μB per formula unit, and the moments within atomic spheres, without their signs, to 0.04. Before it's relaxed, this state lies 3.5 meV per atom below the one without spin, and 3.0 on a finer k-mesh. Another pattern of the spins is too close in energy to rank, so the pattern is in doubt, and with it the bands near the Fermi level. DFT often gives a metal weak moments that the real one lacks, so this one's may not be real.", "Its bands and formation energy have no values with spin–orbit coupling, since the run with it ended with other moments than the run without, which may or may not be the coupling's doing. Those runs have no gap, with the coupling or without it."]}, "run_times": {"relaxation_and_ground_state": ["The learned potential PET-MAD, first guess at the structure, which DFT may not use (6 atoms): 19 s on 4 vCPUs (AMD EPYC).", "r²SCAN+rVV10 single point, 3 runs (6 atoms): from 11 s (128 k-points, light settings) to 58 s (128 k-points, spin-polarised, light settings) on 4 vCPUs (Intel Xeon), summing to 91 s.", "r²SCAN+rVV10 relaxation, 3 runs (6 atoms): from 29 s (432 k-points, 5 steps) to 93 s (160 k-points, spin-polarised, 7 steps) on 16 vCPUs (Intel Xeon), summing to 3.2 min.", "r²SCAN+rVV10 single point, 27 runs: from 5 s (6 atoms, 80 k-points, light settings) to 6.7 min (12 atoms, 216 k-points, spin-polarised) on 4 vCPUs (Intel Xeon), summing to 44 min.", "r²SCAN+rVV10 relaxation (6 atoms, 432 k-points, spin-polarised, 6 steps): 3.5 min on 16 vCPUs (Intel Xeon).", "r²SCAN+rVV10 single point with band energies (6 atoms, 432 k-points, bands at 282 k-points, spin-polarised): 3.6 min on 4 vCPUs (Intel Xeon).", "r²SCAN+rVV10 single point with density of states (6 atoms, 80 k-points, 640-point k-mesh for the density of states, spin-polarised): 94 s on 4 vCPUs (Intel Xeon).", "r²SCAN+rVV10+SOC single point with density of states (6 atoms, 80 k-points, 640-point k-mesh for the density of states): 4.3 min on 16 vCPUs (Intel Xeon).", "Together these used 6.3 vCPU-hours."]}}